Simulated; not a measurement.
{"formula": "Y4AgZn3", "space_group": "P4/mmm", "property": "relaxed structure and formation energy", "method": {"name": "r²SCAN", "program": "dft", "known_error": "On alloys and other crystals with few anions or none in our tests, it missed measured formation enthalpies by 0.05 eV per atom and volumes by 1.5% on average. Its competing phases and elements may have used any of our builds. Put on one zero, their energies agreed within 0.13 meV per atom in nine of ten, but about one magnetic run in fifty ended in another state."}, "notes": ["A learned potential took the relaxation's first steps, and DFT finished it. No distortion of lower symmetry was looked for, except any that an order of spins or orbitals brings, so the crystal may be unstable against one.", "The hull is built from a list of measured and predicted phases of these elements, in the same method. Most of those were relaxed by a learned potential and then loosely by DFT, which in a few left the potential's cell as it was.", "In our tests the cohesive energies of 22 transition metals missed by 0.4 eV per atom on average, and a compound carries its elements' errors in proportion.", "The states at the Fermi level are averaged over about 0.1 eV.", "A label such as Y1 counts that element's sites, in the structure's order.", "The formation energy is relative to hcp Y (ferromagnetic in r²SCAN, unlike the real metal; the moments lower that metal by about 40 meV per Y atom), fcc Ag and hcp Zn."], "values": {"formation_energy_eV_per_atom": -0.372, "energy_above_hull_meV_per_atom": 0, "cohesive_energy_eV_per_atom": 3.34, "band_gap_eV": 0.0, "states_at_fermi_level_per_eV_per_atom": 0.84, "unenhanced_sommerfeld_coefficient_mJ_per_K2_per_mol_of_atoms": 1.98, "density_g_per_cm3": 5.98, "volume_Å3_per_atom": 22.91, "magnetic_order": "none", "dimensions_of_bonding": 3, "is_polar": false, "nearest_neighbours_Å": {"Y–Zn": 3.08, "Y–Ag": 3.14}, "neighbours": {"Y1": "4 Zn at 3.09 Å, 4 Ag at 3.14 Å and 5 Y (1 at 3.54 and 4 at 3.57 Å)", "Y2": "8 Zn (4 at 3.08 and 4 at 3.09 Å) and 6 Y (1 at 3.54, 1 at 3.55 and 4 at 3.57 Å)", "Ag": "8 Y at 3.14 Å and 4 Ag at 3.57 Å", "Zn1": "8 Y at 3.09 Å", "Zn2": "8 Y (4 at 3.08 and 4 at 3.09 Å)"}, "shortest_distances_of_other_pairs_Å": {"Zn–Zn": 3.53, "Ag–Zn": 3.64}, "lowest_mixture_of_other_formulas": [{"formula": "Y5AgZn4", "space_group": "P4/mmm", "share_of_atoms": 0.625, "formation_energy_eV_per_atom": -0.375, "structure_is_from": "Alexandria"}, {"formula": "Y3AgZn2", "space_group": "P4/mmm", "share_of_atoms": 0.375, "formation_energy_eV_per_atom": -0.369, "structure_is_from": "OQMD"}], "energy_above_that_mixture_meV_per_atom": 0}, "structure": {"cell": {"a": 3.574, "c": 14.354}, "sites": [["Y", "2g", 0, 0, 0.1295], ["Y", "2g", 0, 0, 0.3764], ["Ag", "1c", 0.5, 0.5, 0], ["Zn", "1d", 0.5, 0.5, 0.5], ["Zn", "2h", 0.5, 0.5, 0.2539]], "relaxed_in": "r²SCAN", "before_relaxation": {"source": "a guess, made by putting other elements into a known structure and scaling its cell", "space_group": "P4/mmm", "cell": {"a": 3.591, "c": 14.459}, "sites": [["Y", "2g", 0, 0, 0.1191], ["Y", "2g", 0, 0, 0.373], ["Ag", "1c", 0.5, 0.5, 0], ["Zn", "1d", 0.5, 0.5, 0.5], ["Zn", "2h", 0.5, 0.5, 0.2478]]}}, "notes_on_the_results": {"notes": ["Another structure of this formula, one from Alexandria in space group R-3m, lies 4 meV per atom above the crystal, which counts as a tie, and has nearly the same volume.", "No lower state came from starting with parallel or opposed spins."]}, "run_times": {"relaxation_and_ground_state": ["The learned potential PET-MAD, first guess at the structure, which DFT may not use (8 atoms): 11 s on 4 vCPUs (Intel Xeon).", "r²SCAN single point, 17 runs: from 10 s (8 atoms, 200 k-points, light settings) to 68 s (16 atoms, 98 k-points, spin-polarised, light settings) on 4 vCPUs (Intel Xeon), summing to 7.8 min.", "r²SCAN single point (16 atoms, 128 k-points, spin-polarised, light settings): 7 s on 16 vCPUs (AMD EPYC).", "r²SCAN relaxation (8 atoms, 256 k-points, 4 steps): 16 s on 4 vCPUs (Intel Xeon).", "r²SCAN relaxation (8 atoms, 484 k-points, 4 steps): 6 s on 16 vCPUs (AMD EPYC).", "r²SCAN single point with band energies (8 atoms, 256 k-points, bands at 141 k-points): 8 s on 16 vCPUs (Intel Xeon).", "Together these used 38 vCPU-minutes."]}}